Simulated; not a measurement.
{"formula": "Sr2Pd2Cu", "space_group": "Immm", "property": "Bader charges", "method": {"name": "r²SCAN, with Bader's analysis of the density", "program": "our DFT code", "known_error": "In our tests on over 100 crystals, our DFT code's and VASP's mean charges of an element differed by 0.01 e in the median, and by about 0.3 e at most, in perchlorates, where our DFT code's match a calculation with all the electrons."}, "notes": ["A Bader charge is not an oxidation state: in a salt it's usually smaller, and in an alloy it also counts how the atoms share the space.", "Our own script averages the atoms' charges, and gives any maximum of the density on a bond between two like atoms of a non-metal or metalloid to those atoms.", "Electrons between the atoms, as in an electride, count as an atom's unless the density has a maximum there."], "structure": {"cell": {"a": 4.425, "b": 5.714, "c": 9.147}, "sites": [["Sr", "4i", 0, 0, 0.3049], ["Pd", "4g", 0, 0.2462, 0], ["Cu", "2b", 0, 0.5, 0.5]], "relaxed_in": "r²SCAN", "starting_structure": "a calculated one from the Alexandria database"}, "values": {"mean_charges_e": {"Sr": 1.3, "Pd": -1.09, "Cu": -0.42}, "mean_basin_volumes_Å3": {"Sr": 19.9, "Pd": 27.1, "Cu": 21.7}}, "ground_state": {"method": "r²SCAN", "program": "our DFT code", "energy_above_hull_meV_per_atom": 0, "magnetic_order": "none"}, "run_times": {"this_property": ["Our DFT code, r²SCAN single point with Bader charges (5 atoms, 864 k-points): 22 s on 4 vCPUs (AMD EPYC)."]}}